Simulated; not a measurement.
{"series": "Capture at the levels of S_O–Y_Hf in monoclinic HfO₂", "what_changes": "the charge", "about": "These values are gathered from the members' own records, and the series may have further members that aren't given here. A pair of members is compared in the methods that have both. The methods disagree on it if two put it in opposite orders, each by more than any stated margin, and it's otherwise too close to tell if one is within that margin. Signs are counted likewise. A percentage is null where the mean size is within the margin. Agreement between methods doesn't show that they're right.", "quantities": [{"quantity": "the level above the valence band, in eV", "methods_and_checks": ["DFT, in supercells of 120 to 224 sites, with the screened hybrid HSE06, r²SCAN with 1/ε∞ of exact exchange (DD-r²SCAN), the middle-range hybrid HISS and plain r²SCAN. Each has its own band edges and its own curves, along the line between the two charges' minima. A small v is a vacancy. HSE06's levels passed their lab check, missing 55 measured ones, mostly in Si, Ge and GaN, by 0.13 eV on average (10% of the gap), while HISS's and r²SCAN's failed it. HSE06's differences within a host missed by 0.14 eV, nearly their own mean size, its only three in oxides were about 0.4 eV too shallow, and no gate oxide or silicon nitride was checked."], "members": [{"member": "(+2/+1)", "note": "It lies on site 2 of O's 2 kinds (3 Hf at a mean 2.08 Å in the crystal). +2 is never the stable charge. Its own record has further notes. In S_O–Y_Hf(+2), S has left its site. In S_O–Y_Hf(+1), S has left its site.", "HSE06": 1.28, "DD-r²SCAN": 1.7, "HISS": 1.72, "r²SCAN": 0.62}, {"member": "(+1/0)", "note": "It lies on site 2 of O's 2 kinds (3 Hf at a mean 2.08 Å in the crystal). 0 is never the stable charge. Its own record has further notes. In S_O–Y_Hf(+1), S has left its site. In S_O–Y_Hf(0), S has left its site.", "HSE06": 2.67, "DD-r²SCAN": 3.0, "HISS": 3.27, "r²SCAN": 1.72}, {"member": "(0/-1)", "note": "It lies on site 2 of O's 2 kinds (3 Hf at a mean 2.08 Å in the crystal). 0 is never the stable charge. Its own record has further notes. In S_O–Y_Hf(0), S has left its site.", "HSE06": 1.91, "DD-r²SCAN": 2.33, "HISS": 2.41, "r²SCAN": 1.22}], "agreement": {"margin": 0.03, "all methods": {"on_each_member's_sign": {"agree": 3, "disagree": 0}, "on_each_pair's_order": {"agree": 3, "disagree": 0}}, "DD-r²SCAN against HSE06": {"on_each_member's_sign": {"agree": 3, "disagree": 0}, "on_each_pair's_order": {"agree": 3, "disagree": 0}, "mean_difference": 0.39, "mean_absolute_difference_as_percent_of_the_mean_size": 20.0, "mean_absolute_difference_in_changes_between_members_as_percent_of_their_mean_size": 6.5}, "HISS against HSE06": {"on_each_member's_sign": {"agree": 3, "disagree": 0}, "on_each_pair's_order": {"agree": 3, "disagree": 0}, "mean_difference": 0.513, "mean_absolute_difference_as_percent_of_the_mean_size": 26.3, "mean_absolute_difference_in_changes_between_members_as_percent_of_their_mean_size": 11.5}, "r²SCAN against HSE06": {"on_each_member's_sign": {"agree": 3, "disagree": 0}, "on_each_pair's_order": {"agree": 3, "disagree": 0}, "mean_difference": -0.767, "mean_absolute_difference_as_percent_of_the_mean_size": 39.2, "mean_absolute_difference_in_changes_between_members_as_percent_of_their_mean_size": 20.9}}}, {"quantity": "the mean of the two charges' relaxation energies, in eV", "methods_and_checks": ["DFT, in supercells of 120 to 224 sites, with the screened hybrid HSE06, r²SCAN with 1/ε∞ of exact exchange (DD-r²SCAN), the middle-range hybrid HISS and plain r²SCAN. Each has its own band edges and its own curves, along the line between the two charges' minima. A small v is a vacancy. These missed their lab check: 20 in HSE06, mostly in GaN, were too large by 0.17 eV on average (53% of their mean), as an offset and not a factor, though changes within a host were good to 28%."], "members": [{"member": "(+2/+1)", "note": "It lies on site 2 of O's 2 kinds (3 Hf at a mean 2.08 Å in the crystal). +2 is never the stable charge. Its own record has further notes. In S_O–Y_Hf(+2), S has left its site. In S_O–Y_Hf(+1), S has left its site. r²SCAN's rests on an extended curve.", "HSE06": 1.25, "DD-r²SCAN": 1.32, "HISS": 1.42, "r²SCAN": 1.08}, {"member": "(+1/0)", "note": "It lies on site 2 of O's 2 kinds (3 Hf at a mean 2.08 Å in the crystal). 0 is never the stable charge. Its own record has further notes. In S_O–Y_Hf(+1), S has left its site. In S_O–Y_Hf(0), S has left its site.", "HSE06": 2.32, "DD-r²SCAN": 2.42, "HISS": 2.57, "r²SCAN": 2.08}, {"member": "(0/-1)", "note": "It lies on site 2 of O's 2 kinds (3 Hf at a mean 2.08 Å in the crystal). 0 is never the stable charge. Its own record has further notes. In S_O–Y_Hf(0), S has left its site.", "HSE06": 1.2, "DD-r²SCAN": 1.24, "HISS": 1.29, "r²SCAN": 1.03}], "agreement": {"margin": 0.03, "all methods": {"on_each_member's_sign": {"agree": 3, "disagree": 0}, "on_each_pair's_order": {"agree": 3, "disagree": 0}}, "DD-r²SCAN against HSE06": {"on_each_member's_sign": {"agree": 3, "disagree": 0}, "on_each_pair's_order": {"agree": 3, "disagree": 0}, "mean_difference": 0.07, "mean_absolute_difference_as_percent_of_the_mean_size": 4.4, "mean_absolute_difference_in_changes_between_members_as_percent_of_their_mean_size": 5.4}, "HISS against HSE06": {"on_each_member's_sign": {"agree": 3, "disagree": 0}, "on_each_pair's_order": {"agree": 3, "disagree": 0}, "mean_difference": 0.17, "mean_absolute_difference_as_percent_of_the_mean_size": 10.7, "mean_absolute_difference_in_changes_between_members_as_percent_of_their_mean_size": 14.3}, "r²SCAN against HSE06": {"on_each_member's_sign": {"agree": 3, "disagree": 0}, "on_each_pair's_order": {"agree": 3, "disagree": 0}, "mean_difference": -0.193, "mean_absolute_difference_as_percent_of_the_mean_size": 12.2, "mean_absolute_difference_in_changes_between_members_as_percent_of_their_mean_size": 6.2}}}, {"quantity": "the classical barrier to capturing an electron, in eV, where the level is in the gap and the curves give one under 2.5", "methods_and_checks": ["DFT, in supercells of 120 to 224 sites, with the screened hybrid HSE06, r²SCAN with 1/ε∞ of exact exchange (DD-r²SCAN), the middle-range hybrid HISS and plain r²SCAN. Each has its own band edges and its own curves, along the line between the two charges' minima. A small v is a vacancy. These missed their lab check: half of 16 in HSE06 were 0.12 to 2.3 eV where the measured activation energy is under 0.09, so a high one doesn't show that the real capture is slow."], "members": [{"member": "(+2/+1)", "note": "It lies on site 2 of O's 2 kinds (3 Hf at a mean 2.08 Å in the crystal). +2 is never the stable charge. Its own record has further notes. In S_O–Y_Hf(+2), S has left its site. In S_O–Y_Hf(+1), S has left its site."}, {"member": "(+1/0)", "note": "It lies on site 2 of O's 2 kinds (3 Hf at a mean 2.08 Å in the crystal). 0 is never the stable charge. Its own record has further notes. In S_O–Y_Hf(+1), S has left its site. In S_O–Y_Hf(0), S has left its site. HSE06's and r²SCAN's rest on an extended curve.", "r²SCAN": 0.07}, {"member": "(0/-1)", "note": "It lies on site 2 of O's 2 kinds (3 Hf at a mean 2.08 Å in the crystal). 0 is never the stable charge. Its own record has further notes. In S_O–Y_Hf(0), S has left its site. HSE06's rests on an extended curve."}]}, {"quantity": "the classical barrier to capturing a hole, in eV, where the level is in the gap and the curves give one under 2.5", "methods_and_checks": ["DFT, in supercells of 120 to 224 sites, with the screened hybrid HSE06, r²SCAN with 1/ε∞ of exact exchange (DD-r²SCAN), the middle-range hybrid HISS and plain r²SCAN. Each has its own band edges and its own curves, along the line between the two charges' minima. A small v is a vacancy. These missed their lab check: half of 16 in HSE06 were 0.12 to 2.3 eV where the measured activation energy is under 0.09, so a high one doesn't show that the real capture is slow."], "members": [{"member": "(+2/+1)", "note": "It lies on site 2 of O's 2 kinds (3 Hf at a mean 2.08 Å in the crystal). +2 is never the stable charge. Its own record has further notes. In S_O–Y_Hf(+2), S has left its site. In S_O–Y_Hf(+1), S has left its site. r²SCAN's rests on an extended curve.", "HSE06": 0.01, "DD-r²SCAN": 0.09, "HISS": 0.07, "r²SCAN": 0.03}, {"member": "(+1/0)", "note": "It lies on site 2 of O's 2 kinds (3 Hf at a mean 2.08 Å in the crystal). 0 is never the stable charge. Its own record has further notes. In S_O–Y_Hf(+1), S has left its site. In S_O–Y_Hf(0), S has left its site.", "HSE06": 0.03, "DD-r²SCAN": 0.08, "HISS": 0.06, "r²SCAN": 0.01}, {"member": "(0/-1)", "note": "It lies on site 2 of O's 2 kinds (3 Hf at a mean 2.08 Å in the crystal). 0 is never the stable charge. Its own record has further notes. In S_O–Y_Hf(0), S has left its site. DD-r²SCAN's, HISS's and r²SCAN's rest on an extended curve.", "r²SCAN": 0.04}]}]}